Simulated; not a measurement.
{"formula": "CePt2", "space_group": "Fd-3m", "property": "optical response and colour of a metal", "method": {"name": "r²SCAN", "program": "dft", "known_error": "In our tests on 21 metals, its reflectance near 633 nm missed the measured one by 4 percentage points in the median, but by 19 to 28 in copper, TiN and AuAl₂, and in an earlier test by 38 in VN."}, "notes": ["The spectrum is that of independent particles, without local fields or spin–orbit coupling. The free electrons' damping isn't calculated, but taken as 0.1 eV. The transitions between bands are smeared by 0.1 eV, and their lifetimes, which would smooth peaks and dips, are left out.", "A reflectance is a flat surface's at normal incidence, and the colour is that of its mirror reflection in daylight. They and ε are means over polarisations. The film is free-standing and has that mean ε, and the sunlight is AM1.5G. The sphere is far smaller than the wavelength, and a value for a range is a mean over photon energy. The dip is the lowest clear local minimum from 390 to 750 nm, and its place is only rough.", "These are the figures of the magnetic order that is given, and can change much with that order. The plasma energy and colour can be far off if the moments are false. Correlation, which makes the electrons of a narrow f band heavier, is left out, so the real plasma energies are probably lower. r²SCAN misplaces the f levels of Ce, so the transitions from or to them are unreliable.", "The lowest plasmon is taken as the first energy at which ε₁ rises through zero with an ε₂ under 2, or under 5 if that zero is sharp. The strongest peak of energy loss can lie far higher. Over 8 eV ε₁ often grazes zero, so the plasmon can be many eV wide, and another zero could have counted. Its energy hasn't been tested against measurement.", "The remaining notes are on the crystal's structure and ground state.", "r²SCAN leaves the 4f electron of trivalent Ce at the Fermi level, which can make an insulator a metal. A partly filled 4f shell has several states in r²SCAN, and a calculation can end in one that is up to 0.1 eV per atom above the lowest.", "r²SCAN can give a metal moments that are too large, or that the real one lacks, and can choose the wrong order."], "caution": "The crystal's structure or ground state is in some doubt; see the notes after the results.", "structure": {"origin_choice": 2, "cell": {"a": 7.761}, "sites": [["Ce", "8a", 0.125, 0.125, 0.125], ["Pt", "16d", 0.5, 0.5, 0.5]], "relaxed_in": "r²SCAN", "starting_structure": "a calculated one from the Materials Project"}, "values": {"unscreened_plasma_energy_of_free_electrons_eV": 2.46, "lowest_plasmon_eV": 12.66, "interband_onset_eV": null, "reflectance_percent": {"450 nm": 58, "550 nm": 53, "633 nm": 59, "650 nm": 60}, "permittivity_at_633_nm": {"ε1": -3.5, "ε2": 24}, "dip_in_reflectance": {"wavelength_nm": 520, "reflectance_percent": 53}, "interband_ε2": {"0.5 eV": 95, "0.75 eV": 66, "1 eV": 45, "1.25 eV": 38, "1.5 eV": 37, "2 eV": 23, "3 eV": 17, "5 eV": 8.2}, "plasmonic_quality_−ε1/ε2_at_633_nm": 0.14, "colour_CIELAB": {"L*": 79, "a*": 5, "b*": -2, "C*": 6}, "sunlight_absorbed_by_an_opaque_piece_percent": 39, "daylight_through_a_10_nm_film_percent": 21, "absorption_of_a_small_sphere_in_water_um2_per_um3": {"400 to 700 nm": 12, "700 to 1350 nm": 3.8}, "mean_interband_ε2_from_800_to_2500_nm": 53}, "ground_state": {"method": "r²SCAN", "program": "dft", "energy_above_hull_meV_per_atom": 0, "magnetic_order": "ferromagnetic"}, "notes_on_the_results": {"notes": ["The mean ε₁ first rises through zero at 0.20 eV, but with an ε₂ of 167 that is too damped to count as a plasmon. The lowest zero that is sharp, or has little loss, is the plasmon at 12.66 eV.", "The mean ε₂ of the transitions between bands is already over 1 at 0.3 eV, the lowest energy that is looked at, so no onset is given. A clear window, in which it stays under 1 just above the plasmon, is looked for only where the plasmon lies under 5 eV.", "The absorption of a small sphere of it in water has no strong, clear peak between 0.5 and 5 eV, but rises to 63 μm² per μm³ by 5 eV. The sphere's plasmon needs ε₁ near −3.5 and a small ε₂.", "The remaining notes are on the crystal's structure and ground state.", "Spin–orbit coupling takes the ground state's density of states at the Fermi level from 0.45 to 0.65 per eV per atom. So large a change may come from a sharp peak, and is then unreliable."]}, "run_times": {"this_property": ["r²SCAN single point with independent-particle optics (6 atoms, 1,024 k-points, 79 empty bands, spin-polarised): 8.2 min on 4 vCPUs (AMD EPYC)."]}}